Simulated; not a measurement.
{"formula": "YBr2Cl", "space_group": "C2/m", "property": "refractive index and optical absorption", "method": {"name": "r²SCAN+rVV10 by independent particles, moved to HSE06's gap, without excitons, local fields, phonons or spin–orbit coupling", "program": "dft", "known_error": "In our tests on 54 crystals with direct gaps over 1.2 eV, it missed the refractive index measured below the gap by 3% on average, while Abbe numbers were about a quarter too high, and absorption near the edge was often only half the measured."}, "notes": ["Local fields would lower the index and the absorption most for light polarised perpendicular to its layers. In our tests on four layered semiconductors, that index less the one within the layers was 0.2 to 0.6 too high, so a large birefringence may be half the real one, and a small one many times too small or of the wrong sign.", "The onsets rest on HSE06's gap, which is too narrow in such halides, and leave out excitons, which lower a real edge and so take back part of that error. In our tests on five, that gap lay from 1.5 eV under the measured edge of absorption to 0.3 above it.", "Coordinates of k are in the reciprocal axes of the conventional cell.", "The remaining notes are on the crystal's structure and ground state.", "The gap of a halide in r²SCAN+rVV10 is typically 25 to 35% too narrow, by our tests."], "values": {"refractive_index_at_long_wavelengths": 1.81, "electronic_permittivity": 3.27, "refractive_index_at_589_nm": 1.85, "refractive_index_at_589_nm_by_polarisation": {"at 40° from c": 1.82, "along b": 1.85, "at 20° from a": 1.88}, "birefringence_at_long_wavelengths": 0.049, "birefringence_at_589_nm": 0.055, "abbe_number": 30, "onset_of_direct_absorption_at_1_per_μm_eV": 5.28, "onset_above_band_gap_eV": 0.29, "onset_of_direct_absorption_at_10_per_μm_eV": 5.51, "direct_absorption_at_589_nm_per_μm": 0, "efficiency_of_an_ideal_solar_cell_0.5_μm_thick_by_direct_absorption_percent": 0.0}, "structure": {"cell": {"a": 7.109, "b": 11.927, "c": 6.703, "beta": 110.08}, "sites": [["Y", "4g", 0, 0.165, 0], ["Br", "8j", 0.2443, 0.1717, 0.7505], ["Cl", "4i", 0.209, 0, 0.237]], "relaxed_in": "r²SCAN+rVV10", "starting_structure": "a calculated one from the Open Quantum Materials Database"}, "ground_state": {"method": "r²SCAN+rVV10", "program": "dft", "energy_above_hull_meV_per_atom": 13, "magnetic_order": "none"}, "notes_on_the_results": {"notes": ["Every transition is moved up by 0.77 eV, which makes the least direct gap 5.04 eV, as in HSE06. The band gap in HSE06 is 5.00 eV, and without phonons nothing is absorbed between the two.", "The transition across r²SCAN+rVV10's least direct gap, at the zone-boundary point k = (0, 1, 0), is forbidden or nearly so: its Kane energy 2|p|²/m is under 0.01 eV. The first transition at that point whose mean Kane energy is 1 eV or more lies 0.46 eV higher.", "Some polarisation reaches 1 per μm at 5.24 eV, and at 5.45 eV all of them do, a spread of 0.20 eV. The first polarisation lies at 28° from a and the last along b, 90° apart.", "Up to 12 eV, the mean ε₂, smoothed by 0.1 eV, has peaks of 4.6 at 6.2 eV and 5.1 at 8.2 eV."]}, "run_times": {"this_property": ["HSE06 single point with band energies (8 atoms, 3×3×3 k-mesh, bands at 6 k-points): 7 s on 16 vCPUs (AMD EPYC).", "r²SCAN+rVV10 single point with independent-particle optics (8 atoms, 80 k-points, 89 bands, k·p interpolation between the k-points): 46 s on 4 vCPUs (AMD EPYC).", "r²SCAN+rVV10 single point with independent-particle optics (8 atoms, 80 k-points, 1 k-point for the optics, 33 empty bands): 21 s on 4 vCPUs (AMD EPYC).", "Together these used 6.3 vCPU-minutes."]}}